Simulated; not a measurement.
{"formula": "CdZnSeS", "space_group": "P3m1", "property": "electric field gradients and quadrupole couplings", "method": {"name": "r²SCAN", "program": "dft", "known_error": "In our tests on 74 crystals, 83 quadrupole couplings of various elements lay typically 10% from the measured ones, and within 25% four times in five, though small ones can be far off."}, "notes": ["The gradients are for atoms at rest. Vzz is the tensor's principal value of largest size. A coupling is the size of eQVzz/h, for the isotope's tabulated quadrupole moment Q (Stone, IAEA, INDC(NDS)-0833, 2021).", "The remaining notes are on the crystal's structure and ground state.", "The gap in r²SCAN is typically 20 to 30% too narrow, by our tests."], "structure": {"cell": {"a": 4.041, "c": 6.775}, "sites": [["Cd", "1a", 0, 0, 0], ["Zn", "1b", "1/3", "2/3", 0.4721], ["Se", "1b", "1/3", "2/3", 0.833], ["S", "1a", 0, 0, 0.3733]], "relaxed_in": "r²SCAN", "starting_structure": "a calculated one from the Materials Project"}, "values": {"sites": {"Cd": {"Vzz_1e21_V_per_m2": -2.27, "asymmetry": 0.0}, "Zn": {"Vzz_1e21_V_per_m2": -0.176, "asymmetry": 0.0, "Vzz_axis": "along c (towards a neighbouring Se)", "isotope": "67Zn", "quadrupole_coupling_size_MHz": 0.518, "highest_NQR_line_MHz": 0.155}, "Se": {"Vzz_1e21_V_per_m2": 9.31, "asymmetry": 0.0}, "S": {"Vzz_1e21_V_per_m2": -1.71, "asymmetry": 0.0, "isotope": "33S", "quadrupole_coupling_size_MHz": 2.86, "highest_NQR_line_MHz": 1.43}}}, "ground_state": {"method": "r²SCAN", "program": "dft", "energy_above_hull_meV_per_atom": 87, "magnetic_order": "none"}, "run_times": {"this_property": ["r²SCAN single point with electric field gradients (4 atoms, 450 k-points): 10 s on 4 vCPUs (AMD EPYC)."]}}